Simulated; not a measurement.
{"formula": "Mo2IrB2", "space_group": "Immm", "property": "optical response and colour of a metal", "method": {"name": "r²SCAN", "program": "dft", "known_error": "In our tests on 21 metals, its reflectance near 633 nm missed the measured one by 4 percentage points in the median, but by 19 to 28 in copper, TiN and AuAl₂, and in an earlier test by 38 in VN."}, "notes": ["The spectrum is that of independent particles, without local fields or spin–orbit coupling. The free electrons' damping isn't calculated, but taken as 0.1 eV. The transitions between bands are smeared by 0.1 eV, and their lifetimes, which would smooth peaks and dips, are left out.", "A reflectance is a flat surface's at normal incidence, and the colour is that of its mirror reflection in daylight. They and ε are means over polarisations. The film is free-standing and has that mean ε, and the sunlight is AM1.5G. The sphere is far smaller than the wavelength, and a value for a range is a mean over photon energy.", "The lowest plasmon is taken as the first energy at which ε₁ rises through zero with an ε₂ under 2, or under 5 if that zero is sharp."], "caution": "The crystal's structure or ground state is in some doubt; see the notes after the results.", "structure": {"cell": {"a": 3.237, "b": 4.729, "c": 7.364}, "sites": [["Mo", "4i", 0, 0, 0.3054], ["Ir", "2b", 0, 0.5, 0.5], ["B", "4g", 0, 0.3112, 0]], "relaxed_in": "r²SCAN", "starting_structure": "a guess, made by putting other elements into another crystal's structure, and relaxing or resizing it with learned potentials"}, "values": {"unscreened_plasma_energy_of_free_electrons_eV": 4.82, "least_unscreened_plasma_energy_over_polarisations_eV": 4.08, "polarisation_of_plasmon_and_onset": "along b", "lowest_plasmon_eV": null, "interband_onset_eV": null, "reflectance_percent": {"450 nm": 57, "550 nm": 61, "633 nm": 61, "650 nm": 61}, "permittivity_at_633_nm": {"ε1": -1.7, "ε2": 29}, "interband_ε2": {"0.5 eV": 58, "0.75 eV": 60, "1 eV": 45, "1.25 eV": 42, "1.5 eV": 40, "2 eV": 27, "3 eV": 21, "5 eV": 11}, "plasmonic_quality_−ε1/ε2_at_633_nm": 0.06, "colour_CIELAB": {"L*": 82, "a*": -2, "b*": 3, "C*": 4}, "sunlight_absorbed_by_an_opaque_piece_percent": 37, "daylight_through_a_10_nm_film_percent": 16, "width_of_hyperbolic_range_eV": 0.0, "absorption_of_a_small_sphere_in_water_um2_per_um3": {"400 to 700 nm": 11, "700 to 1350 nm": 3.3}, "mean_interband_ε2_from_800_to_2500_nm": 49}, "ground_state": {"method": "r²SCAN", "program": "dft", "energy_above_hull_meV_per_atom": 49, "magnetic_order": "none"}, "notes_on_the_results": {"notes": ["The free electrons' plasma energy is 4.82 eV (4.3 along a, 5.9 along b and 4.1 along c). The plasmon is given for light polarised along b, where the crystal conducts best. That polarisation's ε₁ first rises through zero at 3.15 eV, but with an ε₂ of 10 that is too damped to count as a plasmon. That polarisation has no plasmon up to 24 eV.", "For light polarised along b, the ε₂ of the transitions between bands is already over 1 at 0.3 eV, the lowest energy that is looked at, so no onset is given.", "At 633 nm, by axis, ε is 8.1 + 30i along a, −16 + 31i along b and 2.5 + 25i along c. Depending on the polarisation, it reflects 57% along a, 71% along b and 56% along c, a contrast of 15 points.", "The absorption of a small sphere of it in water has no strong, clear peak between 0.5 and 5 eV, but rises to 47 μm² per μm³ by 5 eV. The sphere's plasmon needs ε₁ near −3.5 and a small ε₂.", "From 0.51 eV to 2.93 eV, ε₁ is negative for one polarisation and positive for another, and that is the widest of several such stretches. But to count as hyperbolic it has to be larger in size than ε₂ in both, and no such range is 0.05 eV wide. Within that stretch it comes nearest at 2.20 eV, where ε is 13 + 30i along a, −15 + 20i along b and 7.9 + 27i along c.", "The remaining notes are on the crystal's structure and ground state.", "Another structure of this formula, a measured one (COD 1510720) in space group Pnnm, lies 6 meV per atom below the crystal."]}, "run_times": {"this_property": ["r²SCAN single point with independent-particle optics (5 atoms, 1,080 k-points, 62 bands, k·p interpolation between the k-points): 1.8 min on 4 vCPUs (Intel Xeon)."]}}